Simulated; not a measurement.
{"formula": "Nb12IrSn3", "space_group": "Pmmm", "property": "Mössbauer parameters", "of": {"nucleus": "193Ir"}, "method": {"name": "r²SCAN", "program": "dft", "known_error": "These runs use's own PAW data, which differ from the ground state's."}, "notes": ["Spin–orbit coupling is left out, which can move the gradients at and beside Ir and Sn. In our tests it moved some heavy elements' by next to nothing, and Bi's in Bi₂Se₃ by over half.", "Where the asymmetry is near 1, the signs and Vzz's axis say little."], "values": {"sites": {"Ir": {"isomer_shift_mm_per_s": 1.58, "quadrupole_splitting_mm_per_s": -0.29, "Vzz_1e21_V_per_m2": -1.7, "asymmetry": 0.89, "Vzz_axis": "along b"}}}, "structure": {"cell": {"a": 5.243, "b": 5.252, "c": 10.58}, "sites": [["Nb", "2m", 0, 0.2566, 0], ["Nb", "2n", 0, 0.2427, 0.5], ["Nb", "2s", 0.5, 0, 0.1161], ["Nb", "2s", 0.5, 0, 0.3698], ["Nb", "4x", 0.2545, 0.5, 0.2425], ["Ir", "1f", 0.5, 0.5, 0], ["Sn", "1h", 0.5, 0.5, 0.5], ["Sn", "2q", 0, 0, 0.2505]], "relaxed_in": "r²SCAN", "starting_structure": "a calculated one from the Alexandria database"}, "ground_state": {"method": "r²SCAN", "program": "dft", "energy_above_hull_meV_per_atom": 10, "magnetic_order": "none"}, "notes_on_the_results": {"notes": ["The parameters are for atoms at rest. Velocities are for the γ ray of 73 keV. The splitting has the sign of eQVzz, for the ground level's tabulated quadrupole moment Q of +751 mb (Stone, IAEA, INDC(NDS)-0833, 2021).", "At Ir, a coarser mesh of k-points changes the quadrupole splitting by 0.02 mm/s.", "By Löwdin's projections in the DFT code, Ir's d orbitals hold 7.75 electrons, and dxy + dx²−y² − (dxz + dyz)/2 − dz² is 0.00, with z along the axis of Vzz. These counts move charge from anions to cations, so they compare only between sites with like neighbours, and to about 0.03 electron. A positive imbalance makes Vzz more positive, but uneven p orbitals, which aren't counted, often outweigh it.", "The isomer shift is against Ir metal, from the density at the nucleus by a straight line that is fitted to the measured shifts of 7 sites. So few sites make the known error itself unsure, and five of them are complex ions, which we calculated in salts of our own choice."]}, "run_times": {"this_property": ["r²SCAN single point with electric field gradients (16 atoms, 648 k-points): 4.0 min on 4 vCPUs (Intel Xeon).", "r²SCAN single point with electric field gradients on a coarser k-mesh as a check (16 atoms, 294 k-points): 85 s on 4 vCPUs (Intel Xeon).", "r²SCAN single point (16 atoms, 294 k-points): 20 s on 16 vCPUs (AMD EPYC).", "Together these used 27 vCPU-minutes."]}}